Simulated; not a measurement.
{"formula": "CrRuIr6", "space_group": "P4/mmm", "property": "relaxed structure and formation energy", "method": {"name": "r²SCAN", "program": "dft", "known_error": "On magnetic metals in our tests, it missed measured formation enthalpies by 0.08 eV per atom and volumes by 2% on average. Its competing phases and elements may have used any of our builds. Put on one zero, their energies agreed within 0.13 meV per atom in nine of ten, but about one magnetic run in fifty ended in another state."}, "notes": ["A learned potential took the relaxation's first steps, and DFT finished it. No distortion of lower symmetry was looked for, except any that an order of spins or orbitals brings, so the crystal may be unstable against one.", "The values with spin–orbit coupling rest on a further run, with no atom moved and the spins started along c. All the others leave it out.", "The hull is built from a list of measured and predicted phases of these elements, in the same method. Most of those were relaxed by a learned potential and then loosely by DFT, which in a few left the potential's cell as it was.", "In our tests the cohesive energies of 22 transition metals missed by 0.4 eV per atom on average, and a compound carries its elements' errors in proportion.", "The states at the Fermi level are averaged over about 0.1 eV.", "A label such as Ir1 counts that element's sites, in the structure's order.", "The formation energy is relative to antiferromagnetic bcc Cr, hcp Ru and fcc Ir.", "Our list of phases has no other structure of this formula, so none was compared.", "r²SCAN puts the magnetic metals Cr, Fe and Co too low in energy beside many of their compounds, so one that has been made can seem unstable, most of all where that element is among its competing phases. In our tests, the formation energies of CoSb, Co₂P, Zr₂Co, HfCo₂, FeGe, FeSi and Cr₃Si lay about 0.1 to 0.2 eV per atom above measured ones, but those of Pt's alloys with Cr or Fe (CrPt₃, FePt, FePt₃ and Fe₃Pt) lay about as far below.", "r²SCAN can give a metal moments that are too large, or that the real one lacks, and can choose the wrong order."], "structure": {"cell": {"a": 5.398, "c": 3.827}, "sites": [["Cr", "1a", 0, 0, 0], ["Ru", "1c", 0.5, 0.5, 0], ["Ir", "2f", 0, 0.5, 0], ["Ir", "4k", 0.2499, 0.2499, 0.5]], "relaxed_in": "r²SCAN", "before_relaxation": {"source": "a calculated one from the Alexandria database", "space_group": "P4/mmm", "cell": {"a": 5.434, "c": 3.841}, "sites": [["Cr", "1a", 0, 0, 0], ["Ru", "1c", 0.5, 0.5, 0], ["Ir", "2f", 0, 0.5, 0], ["Ir", "4k", 0.2482, 0.2482, 0.5]]}}, "values": {"formation_energy_eV_per_atom": -0.126, "energy_above_hull_meV_per_atom": 19, "cohesive_energy_eV_per_atom": 6.69, "band_gap_eV": 0.0, "states_at_fermi_level_per_eV_per_atom": 0.72, "unenhanced_sommerfeld_coefficient_mJ_per_K2_per_mol_of_atoms": 1.7, "density_g_per_cm3": 19.46, "volume_Å3_per_atom": 13.94, "magnetic_order": "antiferromagnetic", "kind_of_order_is_decided_in_this_method": true, "net_moment_μB_per_formula_unit": 0.0, "formation_energy_with_spin_orbit_eV_per_atom": -0.133, "band_gap_with_spin_orbit_eV": 0.0, "states_at_fermi_level_with_spin_orbit_per_eV_per_atom": 0.71, "dimensions_of_bonding": 3, "is_polar": false, "nearest_neighbours_Å": {"Cr–Ir": 2.7, "Ir–Ir": 2.7, "Ru–Ir": 2.7}, "neighbours": {"Cr": "12 Ir at 2.70 Å [cuboctahedron]", "Ru": "12 Ir at 2.70 Å [cuboctahedron]", "Ir1": "2 Cr at 2.70 Å, 2 Ru at 2.70 Å and 8 Ir at 2.70 Å [cuboctahedron]", "Ir2": "8 Ir at 2.70 Å, 2 Cr at 2.70 Å and 2 Ru at 2.70 Å [cuboctahedron]"}, "shortest_distances_of_other_pairs_Å": {"Cr–Ru": 3.82, "Cr–Cr": 3.83, "Ru–Ru": 3.83}, "lowest_mixture_of_other_formulas": [{"formula": "CrIr7", "space_group": "Fm-3m", "share_of_atoms": 0.5, "formation_energy_eV_per_atom": -0.14, "structure_is_from": "Alexandria"}, {"formula": "CrIr3", "space_group": "Pm-3m", "share_of_atoms": 0.25, "formation_energy_eV_per_atom": -0.249, "structure_is_from": "the Materials Project"}, {"formula": "RuIr", "space_group": "Pmma", "share_of_atoms": 0.25, "formation_energy_eV_per_atom": -0.052, "structure_is_from": "our own calculations"}], "energy_above_that_mixture_meV_per_atom": 19}, "run_times": {"relaxation_and_ground_state": ["The learned potential PET-OMat, first guess at the structure, which DFT may not use (8 atoms): 10 s on 4 vCPUs (AMD EPYC).", "r²SCAN single point, 8 runs: from 9 s (8 atoms, 350 k-points, light settings) to 30 s (8 atoms, 784 k-points, spin-polarised) on 4 vCPUs (AMD EPYC), summing to 2.7 min.", "r²SCAN single point, 3 runs (16 atoms, spin-polarised): from 14 s (192 k-points, light settings) to 21 s (392 k-points) on 16 vCPUs (AMD EPYC), summing to 52 s.", "r²SCAN relaxation, 3 runs (spin-polarised): from 10 s (8 atoms, 784 k-points, 4 steps) to 18 s (16 atoms, 245 k-points, 4 steps) on 16 vCPUs (AMD EPYC), summing to 43 s.", "r²SCAN single point with band energies (16 atoms, 392 k-points, bands at 100 k-points, spin-polarised): 32 s on 16 vCPUs (AMD EPYC).", "r²SCAN single point with density of states (16 atoms, 108 k-points, 864-point k-mesh for the density of states, spin-polarised): 26 s on 16 vCPUs (AMD EPYC).", "r²SCAN+SOC single point with density of states (16 atoms, 108 k-points, 864-point k-mesh for the density of states): 43 s on 16 vCPUs (AMD EPYC).", "Together these used 64 vCPU-minutes."]}}